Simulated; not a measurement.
{"formula": "Ti4Ru5In", "space_group": "P4/mmm", "property": "electric field gradients and quadrupole couplings", "method": {"name": "r²SCAN", "program": "dft", "known_error": "In our tests on 74 crystals, 83 quadrupole couplings of various elements lay typically 10% from the measured ones, and within 25% four times in five, though small ones can be far off."}, "notes": ["The gradients are for atoms at rest. Vzz is the tensor's principal value of largest size. A coupling is the size of eQVzz/h, for the isotope's tabulated quadrupole moment Q (Stone, IAEA, INDC(NDS)-0833, 2021). A site's number counts its element's sites in the structure's order.", "Spin–orbit coupling is left out, which can move the gradients at and beside In. In our tests it moved some heavy elements' by next to nothing, and Bi's in Bi₂Se₃ by over half."], "structure": {"cell": {"a": 3.084, "c": 15.596}, "sites": [["Ti", "2g", 0, 0, 0.0992], ["Ti", "2g", 0, 0, 0.2974], ["Ru", "1c", 0.5, 0.5, 0], ["Ru", "2h", 0.5, 0.5, 0.194], ["Ru", "2h", 0.5, 0.5, 0.386], ["In", "1b", 0, 0, 0.5]], "relaxed_in": "r²SCAN", "starting_structure": "a calculated one from the Alexandria database"}, "values": {"sites": {"Ti1": {"Vzz_1e21_V_per_m2": 0.2, "asymmetry": 0.0, "isotope": "49Ti", "quadrupole_coupling_size_MHz": 1.21, "highest_NQR_line_MHz": 0.259}, "Ti2": {"Vzz_1e21_V_per_m2": 1.14, "asymmetry": 0.0, "isotope": "49Ti", "quadrupole_coupling_size_MHz": 6.79, "highest_NQR_line_MHz": 1.46}, "Ru1": {"Vzz_1e21_V_per_m2": -2.17, "asymmetry": 0.0, "isotope": "101Ru", "quadrupole_coupling_size_MHz": 24.1, "highest_NQR_line_MHz": 7.23}, "Ru2": {"Vzz_1e21_V_per_m2": -0.99, "asymmetry": 0.0, "isotope": "101Ru", "quadrupole_coupling_size_MHz": 11.0, "highest_NQR_line_MHz": 3.31}, "Ru3": {"Vzz_1e21_V_per_m2": -0.4, "asymmetry": 0.0, "isotope": "101Ru", "quadrupole_coupling_size_MHz": 4.42, "highest_NQR_line_MHz": 1.33}, "In": {"Vzz_1e21_V_per_m2": -3.27, "asymmetry": 0.0, "Vzz_axis": "along c", "isotope": "115In", "quadrupole_coupling_size_MHz": 60.9, "highest_NQR_line_MHz": 10.2}}}, "ground_state": {"method": "r²SCAN", "program": "dft", "energy_above_hull_meV_per_atom": 0, "magnetic_order": "none"}, "notes_on_the_results": {"notes": ["By Löwdin's projections, In's p orbital along the axis of Vzz holds 0.83 electrons, and the two across it 0.73 each on average. These counts move charge from anions to cations, so they compare only between sites with like neighbours, and to about 0.03 electron. In our tests an imbalance of under 0.2 electron followed the gradient poorly.", "At Ti1, Ti2, Ru1, Ru2 and Ru3, a coarser mesh of k-points may change the gradient by up to a quarter, or by 0.04 × 10²¹ V/m² where it is small."]}, "run_times": {"this_property": ["r²SCAN single point with electric field gradients, 2 runs (10 atoms): 13 s (1,350 k-points) and 21 s (2,704 k-points) on 16 vCPUs (AMD EPYC).", "r²SCAN single point (10 atoms, 576 k-points): 22 s on 4 vCPUs (AMD EPYC).", "Together these used 11 vCPU-minutes."]}}